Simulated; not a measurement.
{"formula": "CaGa2S4", "space_group": "Fddd", "property": "point defect", "of": {"defect": "interstitial H"}, "method": {"name": "HSE06 supercell at one k-point, with the atoms held where r²SCAN left them after a search in PBEsol, and corrected for its size", "program": "VASP 6.6.1, with our DFT code for the band gap and the permittivities, and pydefect 0.10.1 for the correction", "known_error": "Hydrogen's levels were 0.09 eV from measured ones on average in eight semiconductors, though in wide gaps it came out deep where a shallow state is also seen."}, "notes": ["Charges from +1 to −1 were calculated, in a supercell of 56 atoms whose images lie 11.8 Å apart. There, at one mean-value k-point, away from Γ, VASP relaxed eleven defect structures with PBEsol, and then, with r²SCAN, the best at each charge that the defect held. A relaxation stops, often at its first step in the second functional, once it is predicted to gain under 4 meV more in the first or 8 meV in the second, and that gain is counted. One that runs out of steps may have up to 50 meV left. The size correction (after Kumagai and Oba) uses a static permittivity of 8.9 to 11.3 by axis.", "Only its likeliest places were calculated, so a lower one may have been missed. Only the nearest neighbours are listed, so longer bonds may be left out.", "The remaining notes are on the crystal's structure and ground state.", "The gap in r²SCAN is typically 20 to 30% too narrow, by our tests."], "caution": "Some of these results are doubtful; see the notes after them.", "values": {"host_band_gap_eV": 3.95, "stable_charges": [1, -1], "transition_levels": [{"charges": "+1/-1", "above_valence_band_eV": 2.13, "below_conduction_band_eV": 1.82}]}, "structure": {"origin_choice": 2, "cell": {"a": 12.15, "b": 20.129, "c": 20.23}, "sites": [["Ca", "8a", 0.125, 0.125, 0.125], ["Ca", "8b", 0.125, 0.125, 0.625], ["Ca", "16g", 0.125, 0.125, 0.3728], ["Ga", "32h", 0.0861, 0.3043, 0.2498], ["Ga", "32h", 0.1243, 0.2617, 0.7507], ["S", "32h", 0.0008, 0.3439, 0.4986], ["S", "32h", 0.0015, 0.2502, 0.6653], ["S", "32h", 0.0014, 0.0002, 0.9147], ["S", "32h", 0.0158, 0.0814, 0.7512]], "relaxed_in": "r²SCAN", "starting_structure": "a calculated one from the Materials Project"}, "ground_state": {"method": "r²SCAN", "program": "our DFT code", "energy_above_hull_meV_per_atom": 0, "magnetic_order": "none"}, "notes_on_the_results": {"notes": ["VASP then ran HSE06 on three of the defect's structures and on the perfect cell, with the atoms held. Those are the states that were stable in r²SCAN or might become so, and the hybrid hasn't tested any other charge. The valence-band top is the perfect cell's highest level, moved by r²SCAN's step from its k-point to the true top, and the gap of 4.0 eV is HSE06's by our DFT code.", "As the Fermi level rises through the gap, the defect's charge goes from +1 to −1. (+1/−1) lies 2.13 eV above the valence-band top and 1.82 eV below the conduction-band bottom. It takes more than one electron at once (negative U), and there the charge 0 lies 0.90 eV higher.", "Counting from the valence-band top, the study from r²SCAN's energies, in the same gap, has (+1/−1) at 2.01 eV.", "At a charge of +1, it has 1 S at 1.36 Å. At a charge of −1, it has 1 Ga at 1.55 Å, and one Ga atom has moved 1.3 Å towards it.", "HSE06 often makes so wide a gap too narrow, by a few tenths of an eV or, in the widest, by over 2 eV, so levels may lie further from one edge or both than is given, and one just inside the true gap may be missed."]}, "run_times": {"this_property": ["Our DFT code, r²SCAN single point (56 atoms, 2×2×2 k-mesh): 32 s on 4 vCPUs (AMD EPYC).", "Our DFT code, HSE06 single point with band energies (56 atoms, 4 k-points, bands at 4 k-points): 9.2 min on 32 vCPUs (AMD EPYC).", "Our DFT code, r²SCAN single point with band energies (56 atoms, 3×3×3 k-mesh, bands at 4 k-points): 23 s on 16 vCPUs (AMD EPYC).", "Our DFT code, r²SCAN DFPT Γ-point phonons, permittivity and Born charges with their ground state (56 atoms, 2×2×2 k-mesh, further k-points of its own for the field's response): 4.0 min on 16 vCPUs (AMD EPYC).", "pydefect, finite-size charge corrections, 13 runs: 2 to 3 s each on 4 vCPUs, summing to 28 s.", "Its runs, timed or not, include those on the perfect crystal, and the semilocal search for the defect's structures."]}}